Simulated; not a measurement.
{"formula": "As", "space_group": "R-3m", "property": "the elastic constants, and the bulk, shear and Young's moduli, in a hybrid", "method": {"name": "small strains in a hybrid, starting from the crystal as relaxed in r²SCAN0", "program": "dft", "run_in": "r²SCAN0", "as_run": ["The DFT code strained the relaxed crystal in r²SCAN0. Its stresses are corrected for a coarse k-mesh by runs of r²SCAN."], "by_quantity": ["bulk modulus: r²SCAN0, Hill's mean"], "in_general": "The crystal is strained slightly along each independent direction, in the hybrid that relaxed it and its own magnetic order. Each cell's atoms are relaxed on a coarse k-mesh, and r²SCAN's change of stress on a fine one corrects for that, except in a magnetic or correlated insulator, or where a strain nearly closes r²SCAN's gap. The moduli are Hill's means at 0 K. The DFT code relaxes the crystal and each strained cell's atoms, and gives the stresses. Our own scripts combine them and fit the constants."}, "notes": ["The DFT code strained the relaxed crystal in r²SCAN0. Its stresses are corrected for a coarse k-mesh by runs of r²SCAN."], "caution": "Some of these results are doubtful; see the notes after them.", "structure": {"cell": {"a": 3.56, "c": 15.578}, "sites": [["As", "6c", 0, 0, 0.21]], "relaxed_in": "r²SCAN0", "starting_structure": "a measured one from the Crystallography Open Database"}, "values": {"bulk_modulus_in_GPa": 21, "shear_modulus_in_GPa": 15, "Young's_modulus_in_GPa": 36}, "notes_on_the_results": {"notes": ["Elastic constants in GPa (atoms relaxed under strains of about 1%, x along a and y in the plane of a and b): C₁₁ = 125, C₁₂ = 20.7, C₁₃ = 5.4, C₃₃ = 7.1, C₄₄ = 1.7, C₁₄ = −1.5.", "A polycrystal, by Hill's mean: bulk modulus 21.3 GPa, shear modulus 14.8 GPa, Young's modulus 36.1 GPa, Poisson's ratio 0.22. The crystal is so anisotropic that the mean is only a rough guide, since Reuss's and Voigt's bounds put the bulk modulus between 7.1 and 35.6 GPa and the shear modulus between 3.4 and 26.2 GPa.", "Held at the hybrid's lattice and not its own, and with its atoms relaxed, r²SCAN gives a bulk modulus of 20.9 GPa and a shear modulus of 13.3 GPa."], "on_the_method": {"caveats": ["Its layers, chains or molecules are all but unbound in this functional, so its volume probably depends on where the relaxation stopped."]}}, "run_times": {"this_calculation": ["r²SCAN relaxation in a fixed cell for the elastic constants, 5 runs (2 atoms, 1,323 k-points): from 13 s (4 steps) to 41 s (5 steps) on 4 vCPUs, summing to 2.1 min.", "r²SCAN0 relaxation in a fixed cell for the elastic constants, 4 runs (2 atoms, 196 k-points): from 37 s (1 step) to 54 s (2 steps) on 16 vCPUs (Intel Xeon), summing to 2.9 min.", "r²SCAN single point for the elastic constants, 8 runs (2 atoms): from 2 s (196 k-points) to 8 s (1,323 k-points) on 4 vCPUs, summing to 31 s.", "Together these used 56 vCPU-minutes."]}}